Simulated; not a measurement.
{"formula": "K2U(PO4)2", "space_group": "P-3", "property": "relaxed structure and formation energy", "method": {"name": "r²SCAN+U (U = 1 eV on uranium)", "program": "dft", "known_error": "On oxides and halides of Ce and uranium in our tests, it missed measured formation enthalpies by 0.04 eV per atom on average."}, "notes": ["A learned potential took the relaxation's first steps, and DFT finished it. No distortion of lower symmetry was looked for, except any that an order of spins or orbitals brings, so the crystal may be unstable against one.", "The values with spin–orbit coupling rest on a further run, with no atom moved and the spins started along c. All the others leave it out.", "The hull is built from a list of measured and predicted phases of these elements, in the same method. Most of those were relaxed by a learned potential and then loosely by DFT, which in a few left the potential's cell as it was.", "The energies of the metals with a U, and of O₂, F₂ and Cl₂, each have a shift that is fitted to measured formation enthalpies.", "A label such as O1 counts that element's sites, in the structure's order.", "Our list of phases has no other structure of this formula, so none was compared.", "The moments on uranium are the spins alone, without the orbital moment, which opposes the spin and is usually as large or larger. The real moments on uranium, and their order, may be quite different, or they may vanish.", "Uranium has no stable isotope, so this crystal is radioactive.", "The formation energy isn't corrected for spin–orbit coupling.", "In our tests on UO₂, CeO₂ and CeF₃, the gap in r²SCAN+U was about 1 to 3 eV too narrow (against the measured gaps in Chen and Kaltsoyannis, J. Phys. Chem. C 126, 11426, 2022; Lukens et al., Chemical Science, 2023; and Itoh et al., Journal of Luminescence, 2009).", "With spin–orbit coupling a gap in r²SCAN+U is usually too narrow, so it needn't be nearer the real one than the gap without.", "r²SCAN+U can choose the wrong magnetic order, or give one to a crystal that really has none."], "caution": "Some of these results are doubtful; see the notes after them.", "structure": {"cell": {"a": 5.21, "c": 9.422}, "sites": [["K", "2d", "1/3", "2/3", 0.3567], ["U", "1a", 0, 0, 0], ["P", "2d", "1/3", "2/3", 0.7952], ["O", "2d", "1/3", "2/3", 0.6349], ["O", "6g", 0.0702, 0.3748, 0.8537]], "relaxed_in": "r²SCAN+U (U = 1 eV on uranium)", "before_relaxation": {"source": "a guess, made by putting other elements into another crystal's structure, and relaxing or resizing it with learned potentials", "space_group": "P-3", "cell": {"a": 5.275, "c": 9.229}, "sites": [["K", "2d", "1/3", "2/3", 0.3527], ["U", "1a", 0, 0, 0], ["P", "2d", "1/3", "2/3", 0.7954], ["O", "2d", "1/3", "2/3", 0.6323], ["O", "6g", 0.0785, 0.3758, 0.8545]]}}, "values": {"formation_energy_eV_per_atom": -2.854, "energy_above_hull_meV_per_atom": 0, "band_gap_eV": 2.12, "gap_is_direct": true, "least_direct_gap_eV": 2.12, "density_g_per_cm3": 3.8, "volume_Å3_per_atom": 17.04, "magnetic_order": "ferromagnetic", "kind_of_order_is_decided_in_this_method": false, "net_moment_μB_per_formula_unit": 2.0, "band_gap_with_spin_orbit_eV": 1.79, "dimensions_of_bonding": 3, "is_polar": false, "nearest_neighbours_Å": {"P–O": 1.51, "U–O": 2.27, "K–O": 2.62}, "neighbours": {"K": "7 O (1 at 2.62, 3 at 2.82 and 3 at 3.01 Å)", "U": "6 O at 2.27 Å [UO₆ octahedron, angles 87 to 93°]", "P": "4 O (1 at 1.51 and 3 at 1.55 Å)", "O1": "1 P at 1.51 Å and 4 K (1 at 2.62 and 3 at 3.01 Å)", "O2": "1 P at 1.55 Å, 1 U at 2.27 Å and 1 K at 2.82 Å"}, "shortest_distances_of_other_pairs_Å": {"K–P": 3.33}, "lowest_mixture_of_other_formulas": [{"formula": "KU2(PO4)3", "space_group": "R-3c", "share_of_atoms": 0.554, "formation_energy_eV_per_atom": -2.981, "structure_is_from": "the Materials Project"}, {"formula": "K4P2O7", "space_group": "C2", "share_of_atoms": 0.4, "formation_energy_eV_per_atom": -2.527, "structure_is_by_analogy": true}, {"formula": "UO2", "space_group": "Cmce", "share_of_atoms": 0.046, "formation_energy_eV_per_atom": -3.696, "structure_is_from": "our own calculations"}], "energy_above_that_mixture_meV_per_atom": -22}, "notes_on_the_results": {"notes": ["The lowest orders that were compared lie within 1 meV per magnetic atom of each other, so in this method the crystal would order only below about 10 K, if at all, unless other pairs of spins couple more strongly.", "Through its 6 O, U shares corners with 6 P. Through its 4 O, P shares corners with 3 U. That count leaves out K.", "The formation energy is relative to bcc K, uranium's fitted energy, black P (measured enthalpies usually start from red P or else from white P, which lies higher) and O₂'s fitted energy.", "The relaxed crystal is itself among the listed phases, one built by analogy with a form of K₂ZrP₂O₈.", "The magnetic order is undecided, since the lowest states are too close to rank with confidence.", "Occupations of the f shells' natural orbitals, out of 1 for each spin, with U = 1 eV on uranium: U, majority 1.00, 0.99, 0.11 × 2, 0.07, 0.04 × 2 and minority 0.08 × 3, 0.04 × 2, 0.02, 0.00. These 5f orbitals are found without spin–orbit coupling, which would mix them, so the real states are combinations of them.", "The electrons with a U may settle in several states, and this is the lowest that a search found in this cell.", "The band gap is direct, at L. Both edges of the gap belong to the majority spin."]}, "run_times": {"relaxation_and_ground_state": ["The learned potential PET-OMat, first guess at the structure, which DFT may not use (13 atoms): 12 s on 4 vCPUs (AMD EPYC).", "r²SCAN+U single point, 7 runs (13 atoms): from 10 s (32 k-points, spin-polarised, light settings) to 40 s (48 k-points, spin-polarised) on 4 vCPUs (Intel Xeon), summing to 2.9 min.", "r²SCAN+U single point, 5 runs (spin-polarised): from 14 s (26 atoms, 36 k-points, light settings) to 26 s (26 atoms, 24 k-points, light settings) on 16 vCPUs, summing to 92 s.", "r²SCAN+U search for the lowest filling of the orbitals, 2 runs (13 atoms, 12 k-points, spin-polarised, light settings): 6 to 13 s each on 4 vCPUs.", "r²SCAN+U relaxation (13 atoms, 48 k-points, spin-polarised, 9 steps): 54 s on 16 vCPUs (Intel Xeon).", "r²SCAN+U single point with band energies, 2 runs (13 atoms, 196 k-points, spin-polarised): 19 s (bands at 23 k-points) and 28 s (bands at 54 k-points) on 16 vCPUs.", "r²SCAN+U single point with band energies (13 atoms, 36 k-points, bands at 12 k-points, spin-polarised): 34 s on 4 vCPUs (Intel Xeon).", "r²SCAN+U+SOC single point with band energies, 2 runs (13 atoms, 36 k-points): 39 s (bands at 12 k-points) and 3.5 min (with a search for the band edges over many further k-points) on 16 vCPUs (Intel Xeon).", "Together these used 2.2 vCPU-hours."]}}